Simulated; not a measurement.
{"film": "amorphous In–Ga–Zn oxide (In:Ga:Zn = 3:1:2)", "defect": "one N in place of an O", "series": "N atoms in place of O in amorphous In–Ga–Zn oxide (In:Ga:Zn = 3:1:2), from site to site", "method": "Plane-wave PAW DFT in our DFT code, at the one k-point (¼, ¼, ¼) and at the film's own fixed lattice. r²SCAN found the structures, with the middle of a smooth cutoff at 330 eV in the searches and then at 540 eV. HSE06, DD-PBE0 and HISS are single points at those structures, at 510 eV. DD-PBE0 has 1/ε∞ = 0.26 of exact exchange, by the film's calculated ε∞, and HISS is a double range-separated hybrid. An even number of electrons was relaxed without spin, and then tested for a lower magnetic state in r²SCAN, but not in the hybrids. \"HSE06, relaxed\" is no single point, but has each structure converged again in HSE06. At each charge DFT relaxed starting structures about the site. Where a first round of those gave a form of the wanted sort, with an even number of electrons, a learned potential proposed more. The lowest form of that sort was taken, which needn't be the lowest in the cell. Where hops were searched, it then settled, step by step, into any lower minimum that it reaches with its charge kept, either over less than 0.2 eV or, if that minimum is no hop away, by a way no higher than its lowest hop. The film wasn't annealed about it. At −1 it's the ion N³⁻ at the chosen O's site, or within 2.5 Å of it. At 0 that N has one hole, and at +1 it's bonded to a neighbouring O, wherever the two then lie. A lone N with two holes, or one that is bonded to several O, wasn't searched. A single hole counts as trapped if two atoms have at least 0.45 of its spin in r²SCAN, by Hirshfeld's moments. r²SCAN tends to spread a hole, and to distort the film too little about it. It may find none where a hybrid would, and the hybrids' single points may bind one too weakly. That, or a missed form, would make the correlation energy U too low. A formation energy has the Fermi level at the same method's conduction edge, counts N from ½N₂ and O from ½O₂ at rest, and has Kumagai and Oba's correction for a charge's images. A level (q/q′) is the Fermi level at which those charges' lowest forms tie. Unless they say otherwise, levels are counted from the same method's conduction edge in the perfect cell, with its atoms at rest, so a positive one is in the band. The valence edge is that cell's highest filled level, and a level under it means that the holes would rather be in the band. Two charges' forms may lie at different places, and what is calculated from both then includes the energy of that move. The edges are from a 2×2×2 mesh through Γ. Electrons that spread over more than a quarter of the atoms are the band's, and give no value. Atoms' charges and spins, lengths and harmonic wavenumbers are r²SCAN's, the last with all but the defect's own atoms held. A free energy adds the ideal gases, those atoms' modes and an O₂'s spin states, less the chosen O's three modes for each O of the film that those atoms include or replace, and no other change in the film's vibrations or edges. To see whether the glass itself had relaxed, each of r²SCAN's forms was undone and relaxed, which can miss a gain. A form one hop away wasn't, and may include one. It's the end of a hop that was recorded, and others may end lower. In, Ga and Zn count as bonded to O, F or N within 2.65, 2.35 and 2.5 Å, and to Cl within 0.35 more. Two anions are bonded within 2.1 Å, or 2.3 with Cl. A metal's count of O leaves out an added O₂. Its bond to O is broken or made if it passes that length by 0.15 Å on both sides. Coordinates are in Å from the middle of the defect's anions, or from the O that has most of a lone hole, as are a form's distances to the chosen site and to other forms. The film's change leaves out any atom that is added or taken out, with its bonds.", "film's_making": "The film is modelled by 7 cubic, periodic and stoichiometric cells of 168 atoms, with no surface and no hydrogen of their own. A learned potential cooled each from a melt, at 10 K/ps from 1,900 to 700 K, at no pressure. 1 more of this film's cells was dropped for beginning to crystallise. r²SCAN relaxed the cells to zero pressure, though a cube keeps a shear stress of about 1 GPa, and aged them: it put a vacancy (neutral, and +2) or a proton at each O, or a hydride beside each metal atom, relaxed, undid that and relaxed again, and kept any form that was over 0.04 eV lower with no O–O or metal–metal bond. A wider search can still find lower ones. A sputtered or ALD film isn't made so, and its structure may differ.", "known_errors": "At 30 sites of ten such defects in three compositions, r²SCAN's search was repeated with up to twice the starts and other random shakes. Of their 55 forms, 51 kept their energy within 0.05 eV. The other four differed by 0.3 to 0.5 eV (20 to 35% of r²SCAN's mean gap), two each way, so a search can miss a lower form. In cells four times as large, relaxed again in r²SCAN at the lower cutoff and with no new search, 55 formation energies moved by 0.13 eV, and 39 levels by 0.12 (root mean squares; both about 9% of that gap). Those of charged added O, of two holes and of two trapped electrons moved by up to 0.5. At the same structures, 16 r²SCAN levels differed in VASP by 0.04 eV, and 47 formation energies by 0.08 (root mean squares; 3 and 6% of that gap). From each method's conduction edge, 27 two-electron levels of added O, and of N, F or Cl in an O's place, lay on average 0.60 eV higher in r²SCAN than in the RPA with G₀W₀'s edge, and 0.42 higher in HSE06 (20 and 14% of G₀W₀'s gap). DD-PBE0's and HISS's differed from the RPA's by 2 and 4% of it (root mean squares).", "lab_check": "No energy or level of this defect in an amorphous film was compared with a measurement, so those and their trends with composition are unchecked. In crystals, the enthalpies of making Zn₃N₂, GaN and InN from their metals' oxides and N₂, with O₂ given off, were compared with measured ones, at 298 K and with r²SCAN's harmonic modes. HSE06's were 8% too low (0.39 eV for each N; a root mean square), which misses our bar of 0.2 eV, DD-PBE0's 8%, r²SCAN's 6% and HISS's 3%. HSE06's changes between metals were off by 22% of the measured changes, within our bar of 50%. In crystalline ZnO, the (0/−1) level's depth under the conduction edge was compared with a measured optical threshold. HSE06's was 45% too shallow (0.95 eV), which misses our bar of 0.3 eV, r²SCAN's 72%, DD-PBE0's 30% and HISS's 27%, though a threshold can overstate a level's depth. There HSE06 puts most of the neutral form's hole on N, as is observed. The level's change between oxides is unchecked. HSE06's gap of amorphous InGaZnO₄ is 21% under measured ones, and DD-PBE0's and HISS's are 8 to 9% over.", "cell": {"atoms": "In36 Ga12 Zn24 O96", "side_Å": 12.86, "film's_density_g/cm³": 6.19}, "site": "cell 6, site 90 (In3), an O that was chosen at random, apart from its cell's others, though its defect then led to a lower form of the cell", "that_O_in_the_perfect_film": {"its_metals_(and_how_many_O_each_has)": "In at 2.08 Å (5 O), In at 2.09 Å (5 O), In at 2.12 Å (5 O)", "Bader_charge_e": -1.26, "electron's_potential_energy_over_the_mean_at_O_eV": 0.1, "atoms_within_3.5_Å_of_it_xyz": "O 0.00 0.00 0.00; In 0.22 2.01 0.47; In 1.55 -1.29 -0.56; In -1.60 0.30 -1.35; O -1.74 2.24 -0.67; O -2.24 -1.68 -0.85; O 1.26 2.39 -1.32; O -0.43 0.57 -3.12; O 3.19 0.01 -0.31; O 1.91 -2.81 0.77; O 0.76 -3.01 -1.59"}, "cell's_gap_eV": {"r²SCAN": 1.07, "HSE06": 2.16, "DD-PBE0": 2.94, "HISS": 3.05, "HSE06, relaxed": 2.22}, "calculated_static_permittivity_in_the_correction": 13.9, "charges": [{"charge": "+1", "starting_structures": "33, of which 2 shared their charge with a band, or had no bond to hold it", "it_is": "N bonded to an O", "bonds": ["O–N at 1.470 Å"], "its_anions": [{"atom": "O", "its_metals_(and_how_many_O_each_has)": "Zn at 1.93 Å (3 O)", "Bader_charge_e": -0.79}, {"atom": "N", "its_metals_(and_how_many_O_each_has)": "In at 2.09 Å (3 O), In at 2.15 Å (4 O), In at 2.29 Å (4 O)", "Bader_charge_e": -0.84}], "from_the_chosen_site_Å": 1.07, "film's_change": {"furthest_move": "O by 2.64 Å", "move_over_0.5_Å": "1 O and 1 Zn", "bonds_broken": "1 In–O and 2 Zn–O", "bonds_made": "1 Zn–O"}, "atoms_within_3.5_Å_xyz": "O -0.07 -0.53 0.50; N 0.07 0.53 -0.50; In 1.58 -0.37 -1.64; Zn 1.27 -0.81 1.85; In 0.28 2.65 -0.19; In -1.56 0.96 -2.04; O -2.17 -1.05 -1.68; O -1.10 1.41 2.68; O 1.05 -2.38 -2.07; O 2.77 0.46 1.80; O -3.28 0.19 0.96; Zn -0.93 -2.53 -2.12", "its_own_atoms'_wavenumbers_cm⁻¹": [817, 602, 497, 384, 299, 182], "highest_filled_Kohn–Sham_level,_where_it's_over_the_valence_edge_and_lies_at_the_defect,_from_the_conduction_edge_eV": {"r²SCAN": -0.89, "HSE06": -1.8, "DD-PBE0": -2.58, "HISS": -2.64, "HSE06, relaxed": -1.73}, "formation_energy_eV": {"r²SCAN": 5.33, "HSE06": 5.43, "DD-PBE0": 5.81, "HISS": 6.2, "HSE06, relaxed": 5.43}, "of_which_the_images'_correction_in_r²SCAN_eV": 0.12, "to_add_for_a_free_energy_eV": {"against": "1 bar of N₂ and 0.2 bar of O₂"}}, {"charge": "0", "starting_structures": "7, of which 1 shared their charge with a band, or had no bond to hold it", "its_anions": [{"atom": "N", "its_metals_(and_how_many_O_each_has)": "In at 2.11 Å (4 O), In at 2.13 Å (4 O), In at 2.15 Å (4 O)", "Bader_charge_e": -1.08, "spin": 0.83}], "atoms_with_at_least_0.1_of_the_hole's_spin": [{"atom": "N", "its_metals_(and_how_many_O_each_has)": "In at 2.11 Å (4 O), In at 2.13 Å (4 O), In at 2.15 Å (4 O)", "Bader_charge_e": -1.08, "spin": 0.83, "is_the_defect's_own_atom": true}], "from_the_chosen_site_Å": 0.08, "film's_change": {"furthest_move": "In by 0.08 Å"}, "atoms_within_3.5_Å_xyz": "N 0.00 0.00 0.00; In 0.15 2.02 0.59; In 1.56 -1.36 -0.51; In -1.68 0.31 -1.31; O 1.20 2.33 -1.22; O -1.81 2.26 -0.63; O -2.30 -1.71 -0.78; O -0.48 0.57 -3.07; O 3.19 -0.03 -0.26; Zn 1.74 1.19 -2.78", "formation_energy_eV": {"r²SCAN": 4.48, "HSE06": 4.51, "DD-PBE0": 4.51, "HISS": 4.56, "HSE06, relaxed": 4.51}}, {"charge": "−1", "starting_structures": "25", "it_is": "a nitride ion", "its_anions": [{"atom": "N", "its_metals_(and_how_many_O_each_has)": "In at 2.07 Å (4 O), In at 2.07 Å (4 O), In at 2.10 Å (4 O)", "Bader_charge_e": -1.42}], "from_the_chosen_site_Å": 0.28, "film's_change": {"furthest_move": "In by 0.18 Å"}, "atoms_within_3.5_Å_xyz": "N 0.00 0.00 0.00; In 0.41 2.00 0.33; In 1.59 -1.17 -0.64; In -1.41 0.40 -1.51; O -2.17 -1.65 -1.11; O -1.61 2.39 -0.96; O 1.43 2.48 -1.49; O 3.35 0.06 -0.51; O -0.27 0.69 -3.34", "its_own_atoms'_wavenumbers_cm⁻¹": [663, 547, 332], "highest_filled_Kohn–Sham_level,_where_it's_over_the_valence_edge_and_lies_at_the_defect,_from_the_conduction_edge_eV": {"r²SCAN": -0.27, "HSE06": -1.05, "DD-PBE0": -1.81, "HISS": -1.77, "HSE06, relaxed": -1.2}, "formation_energy_eV": {"r²SCAN": 4.52, "HSE06": 4.31, "DD-PBE0": 3.99, "HISS": 4.15, "HSE06, relaxed": 4.24}, "of_which_the_images'_correction_in_r²SCAN_eV": 0.11, "to_add_for_a_free_energy_eV": {"against": "1 bar of N₂ and 0.2 bar of O₂", "100 °C": -0.06}}], "between_the_charges'_forms_in_r²SCAN_Å": {"+1 and 0": 1.1, "+1 and −1": 0.9, "0 and −1": 0.4}, "levels_from_the_conduction_edge_eV": {"(+1/−1)": {"r²SCAN": -0.41, "HSE06": -0.56, "DD-PBE0": -0.91, "HISS": -1.02, "HSE06, relaxed": -0.59}, "(+1/0)": {"r²SCAN": -0.85, "HSE06": -0.92, "DD-PBE0": -1.29, "HISS": -1.63, "HSE06, relaxed": -0.91}, "(0/−1)": {"r²SCAN": 0.04, "HSE06": -0.2, "DD-PBE0": -0.52, "HISS": -0.41, "HSE06, relaxed": -0.27}}, "those_levels_over_the_valence_edge_eV": {"(+1/−1)": {"r²SCAN": 0.67, "HSE06": 1.6, "DD-PBE0": 2.03, "HISS": 2.03, "HSE06, relaxed": 1.63}, "(+1/0)": {"r²SCAN": 0.22, "HSE06": 1.24, "DD-PBE0": 1.64, "HISS": 1.41, "HSE06, relaxed": 1.31}, "(0/−1)": {"r²SCAN": 1.11, "HSE06": 1.95, "DD-PBE0": 2.42, "HISS": 2.64, "HSE06, relaxed": 1.96}}, "correlation_energy_U,_the_second_electron's_level_less_the_first's_eV": {"r²SCAN": 0.89, "HSE06": 0.71, "DD-PBE0": 0.77, "HISS": 1.22, "HSE06, relaxed": 0.65}, "stablest_of_these_charges_at_the_conduction_edge,_before_any_hop": {"r²SCAN": "0", "HSE06": "−1", "DD-PBE0": "−1", "HISS": "−1", "HSE06, relaxed": "−1"}, "those_methods_agree_on_it": false, "notes": ["Adding this defect and undoing it lowered the cell by 0.43 eV in r²SCAN, so the search began again from the lower cell, in which the chosen O may have moved, and all values are counted from that.", "At charge −1, in r²SCAN, the highest filled level lies over the conduction edge or within 0.3 eV of it, so in a larger cell the band may take its electrons."], "note_on_the_runs": "A run of rough relaxations has up to four, with the time of all and the steps of the longest.", "run_times": ["rough r²SCAN relaxations of a search, in our DFT code, 50 runs (168 atoms): 60 to 1,653 s each on 4 vCPUs (AMD EPYC, Intel Xeon).", "relaxations with a learned potential, and not DFT, 4 runs (168 atoms): 6 to 8 s each on one shared H100.", "r²SCAN relaxation and single point, in our DFT code, 6 runs (168 atoms): 220 to 616 s each on 8 vCPUs (AMD EPYC, Intel Xeon).", "single points in HSE06, DD-PBE0, HISS, with the search for lower states, in our DFT code, 4 runs (168 atoms): 52 to 99 s each on one H100.", "HSE06 relaxation and single point, in our DFT code, 4 runs (168 atoms): 20 to 46 s each on one H100.", "r²SCAN force constants by finite differences, in our DFT code, 3 runs (168 atoms): 245 to 518 s each on 8 vCPUs (AMD EPYC, Intel Xeon).", "the molecule N₂ in each method, with its modes, in our DFT code (2 atoms): 130 s on 8 vCPUs (AMD EPYC).", "the molecule O₂ in each method, in our DFT code (2 atoms): 46 s on one H200.", "rough r²SCAN relaxations of a search, in our DFT code (168 atoms): 51 s on 8 vCPUs (AMD EPYC).", "single points in r²SCAN, HSE06, DD-PBE0, HISS, with the search for lower states, in our DFT code (168 atoms): 127 s on one H100.", "single points in HSE06, with the search for lower states, in our DFT code (168 atoms): 46 s on one H100."]}